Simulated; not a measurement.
{"formula": "GeSbF5", "space_group": "P1", "property": "electronic permittivity and Born charges", "method": {"name": "HSE06 perturbation theory, with the ions held, on the structure from r²SCAN+rVV10", "program": "dft", "known_error": "In our tests of HSE06 on 19 crystals without moments, the electronic permittivity was typically 2% from the measured one, and at worst 35% too low."}, "notes": ["The indices and the reflectance, at normal incidence, hold well below the gap and above the vibrations, and the polarisability is by Clausius and Mossotti's relation. A single permittivity is a mean over directions, and the single index and the reflectance follow from the mean electronic permittivity. The principal indices are listed lowest first, and the birefringence is their spread.", "Tensors have x along a and y in the plane of a and b, and a Born tensor is that of the atom at its site's listed position, with a row for each direction of the field. An element's sites are numbered in the structure's order.", "The structure's stability wasn't tested in HSE06.", "The values leave out spin–orbit coupling.", "The remaining notes are on the crystal's structure and ground state.", "The gap of a halide in r²SCAN+rVV10 is typically 25 to 35% too narrow, by our tests.", "With spin–orbit coupling a gap in r²SCAN+rVV10 is usually too narrow, so it needn't be nearer the real one than the gap without."], "caution": "The crystal's structure or ground state is in some doubt; see the notes after the results.", "values": {"electronic_permittivity": 2.73, "refractive_index": 1.65, "principal_refractive_indices": [1.595, 1.674, 1.684], "birefringence": 0.089, "reflectance_below_the_gap": 0.06, "electronic_polarisability_Å3_per_formula_unit": 9.68, "electronic_permittivity_tensor": [[2.77, 0.02, 0.1], [0.02, 2.82, 0], [0.1, 0, 2.58]], "born_charges_e": [{"site": "Ge1", "mean": 2.7, "tensor": [[2.49, -0.03, -0.27], [-0.03, 3.08, -0.15], [-0.26, -0.03, 2.52]]}, {"site": "Ge2", "mean": 2.75, "tensor": [[3.0, 0.1, -0.01], [-0.02, 2.72, 0.38], [0.1, 0.16, 2.55]]}, {"site": "Sb1", "mean": 3.86, "tensor": [[3.69, 0.01, 0.13], [0.06, 4.49, -0.25], [0.12, -0.34, 3.39]]}, {"site": "Sb2", "mean": 3.93, "tensor": [[4.29, 0.31, 0.54], [0.35, 3.8, 0.15], [0.4, 0.36, 3.72]]}, {"site": "F1", "mean": -1.26, "tensor": [[-1.37, 0.46, 0.67], [0.76, -1.21, -0.52], [0.72, -0.32, -1.18]]}, {"site": "F2", "mean": -1.49, "tensor": [[-2.02, -1.05, -0.87], [-0.88, -1.29, -0.31], [-0.91, -0.51, -1.17]]}, {"site": "F3", "mean": -1.14, "tensor": [[-1.22, 0.32, 0.67], [0.38, -0.92, -0.27], [0.46, -0.16, -1.27]]}, {"site": "F4", "mean": -1.52, "tensor": [[-1.69, -1.21, -0.65], [-1.19, -1.81, -0.61], [-0.7, -0.67, -1.07]]}, {"site": "F5", "mean": -1.47, "tensor": [[-0.73, -0.05, 0.17], [-0.09, -2.87, 0.72], [0.15, 0.74, -0.8]]}, {"site": "F6", "mean": -1.21, "tensor": [[-1.47, 0.43, 0.84], [0.21, -0.75, -0.12], [0.67, -0.3, -1.42]]}, {"site": "F7", "mean": -1.27, "tensor": [[-1.12, 0.04, -0.6], [0, -1.14, 0.55], [-0.37, 0.37, -1.55]]}, {"site": "F8", "mean": -1.17, "tensor": [[-1.56, 0.39, 0.68], [0.43, -0.87, -0.31], [0.58, -0.2, -1.09]]}, {"site": "F9", "mean": -1.24, "tensor": [[-1.42, 0.14, -0.94], [0.14, -0.93, 0.23], [-0.76, 0.21, -1.35]]}, {"site": "F10", "mean": -1.48, "tensor": [[-0.87, 0.13, -0.36], [-0.11, -2.28, 0.51], [-0.19, 0.69, -1.28]]}]}, "structure": {"cell": {"a": 6.023, "b": 7.17, "c": 6.193, "alpha": 108.65, "beta": 95.47, "gamma": 114.74}, "sites": [["Ge", "1a", 0, 0, 0], ["Ge", "1a", 0.4404, 0.9417, 0.5485], ["Sb", "1a", 0.1802, 0.4368, 0.7548], ["Sb", "1a", 0.7216, 0.5239, 0.2638], ["F", "1a", 0.0807, 0.7967, 0.8109], ["F", "1a", 0.0995, 0.7778, 0.3207], ["F", "1a", 0.2881, 0.2669, 0.5216], ["F", "1a", 0.3529, 0.2298, 0.067], ["F", "1a", 0.3788, 0.6653, 0.6039], ["F", "1a", 0.5446, 0.8236, 0.2991], ["F", "1a", 0.6603, 0.5635, -0.0304], ["F", "1a", 0.8514, 0.3367, 0.0856], ["F", "1a", 0.875, 0.3357, 0.5156], ["F", "1a", 0.953, 0.0806, 0.7327]], "relaxed_in": "r²SCAN+rVV10", "starting_structure": "a calculated one from the Alexandria database"}, "ground_state": {"method": "r²SCAN+rVV10", "program": "dft", "energy_above_hull_meV_per_atom": 35, "magnetic_order": "none"}, "notes_on_the_results": {"notes": ["The remaining notes are on the crystal's structure and ground state.", "The crystal's relaxation moved far from the starting structure."]}, "run_times": {"this_property": ["HSE06 single point (14 atoms, 12 k-points): 12 s on 16 vCPUs (AMD EPYC).", "HSE06 DFPT permittivity and Born charges with their ground state (14 atoms, 12 k-points, further k-points of its own for the field's response): 54 s on 16 vCPUs (AMD EPYC).", "Together these used 18 vCPU-minutes."]}}